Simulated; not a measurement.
{"formula": "Ba2MgWO6", "space_group": "Fm-3m", "property": "relaxed structure and ground state", "method": {"name": "BLYP", "program": "dft", "in_general": "The crystal is relaxed with density functional theory in a plane-wave PAW code, using BLYP, a GGA functional, with spin. DFT starts from a learned potential's guess (PET-MAD or PET-OMat) where that lies near the starting structure, and from the starting structure too where the guess goes far. A few collinear magnetic orders are tried wherever a moment survives, and the relaxation keeps the starting symmetry unless such an order lowers it. All this is at 0 K, for perfectly ordered crystals, without zero-point energy, spin–orbit coupling, a Hubbard U or long-range dispersion forces."}, "structure": {"cell": {"a": 8.267}, "sites": [["Ba", "8c", 0.25, 0.25, 0.25], ["Mg", "4a", 0, 0, 0], ["W", "4b", 0.5, 0.5, 0.5], ["O", "24e", 0.2627, 0, 0]], "relaxed_in": "BLYP", "starting_structure": "a measured one from the Crystallography Open Database", "before_relaxation": {"space_group": "Fm-3m", "cell": {"a": 8.108}, "sites": [["Ba", "8c", 0.25, 0.25, 0.25], ["Mg", "4a", 0, 0, 0], ["W", "4b", 0.5, 0.5, 0.5], ["O", "24e", 0.262, 0, 0]]}}, "values": {"volume_Å3_per_atom": 14.12, "density_g_per_cm3": 6.8, "formation_energy_eV_per_atom": -2.868, "band_gap_eV": 2.84, "least_direct_gap_eV": 2.89, "magnetic_order": "none"}, "measured": ["Measured at an unlisted temperature: a = 8.108 Å (Day et al., Journal of Solid State Chemistry, 2011; COD 1563080). The relaxed volume is 6.0% larger. In the measured cell, the relaxed fractional coordinates put every atom within 0.01 Å of its measured place."], "notes_on_the_results": {"notes": ["Relaxed Ba₂MgWO₆: space group Fm-3m, 10 atoms in the primitive cell, 14.12 Å³ per atom, 6.80 g/cm³", "Neighbours: Ba has 12 O at 2.92 Å [BaO₁₂ cuboctahedron]. Mg has 6 O at 2.17 Å [MgO₆ octahedron]. W has 6 O at 1.96 Å [WO₆ octahedron]. O has 1 W at 1.96 Å, 1 Mg at 2.17 Å and 4 Ba at 2.92 Å. The shortest Ba–Mg distance is 3.58 Å and Ba–W 3.58 Å.", "Formation energy: −2.868 eV per atom, from bcc Ba (space group Im-3m), hcp Mg (space group P6_3/mmc), bcc W (space group Im-3m) and O₂ molecules.", "Magnetism: no moments survive from a start with parallel spins.", "Band gap (BLYP): 2.84 eV, indirect, from Γ to X. The least direct gap is 2.89 eV, at X."]}, "run_times": {"this_calculation": ["BLYP single point, 2 runs (10 atoms): 3 s (7×7×7 k-mesh) and 4 s (4×4×4 k-mesh, spin-polarised) on 4 vCPUs (AMD EPYC).", "BLYP relaxation (10 atoms, 4×4×4 k-mesh, 8 steps): 11 s on 4 vCPUs (AMD EPYC).", "BLYP single point with band energies, 3 runs (10 atoms, 4×4×4 k-mesh): from 2 s (bands at 12 k-points) to 3 s (bands at 33 k-points) on 4 vCPUs (AMD EPYC), summing to 7 s.", "Together these used 1.7 vCPU-minutes."]}}